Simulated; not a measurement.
{"series": "Permittivity and gap: perovskite SrHfO₃, as a (110) film under biaxial strain", "what_changes": "the strain", "about": "These values are gathered from the members' own records, and the series may have further members that aren't given here. A pair of members is compared in the methods that have both. The methods disagree on it if two put it in opposite orders, each by more than any stated margin, and it's otherwise too close to tell if one is within that margin. Signs are counted likewise. A percentage is null where the mean size is within the margin. Agreement between methods doesn't show that they're right.", "quantities": [{"quantity": "1000 over the static permittivity normal to the film", "methods_and_checks": ["DFT in VASP at 0 K, in small ordered cells, from structures that the learned potential PET-MAD proposed. Each functional has its own relaxations. A ferroelectric cell's permittivity is that of one frozen domain. So a dopant or strain that makes it more polar can lower it here, and yet raise it at room temperature, by bringing the Curie point nearer. No such permittivity has a check against measurements. Of the checks against measurements that bear on such cells, r²SCAN+rVV10 passed 2 and missed 1, as the members' records say."], "members": [{"member": "−2%", "r²SCAN+rVV10": 35.7, "PBEsol": 33.6, "LDA": 36.2}, {"member": "0%", "r²SCAN+rVV10": 36.0, "PBEsol": 32.6, "LDA": 34.9}, {"member": "+2%", "r²SCAN+rVV10": 37.5, "PBEsol": 34.2, "LDA": 36.5}], "agreement": {"margin": 0.5, "all methods": {"on_each_member's_sign": {"agree": 3, "disagree": 0}, "on_each_pair's_order": {"agree": 1, "disagree": 0, "too_close_to_tell": 2}}, "PBEsol against r²SCAN+rVV10": {"on_each_member's_sign": {"agree": 3, "disagree": 0}, "on_each_pair's_order": {"agree": 2, "disagree": 0, "too_close_to_tell": 1}, "mean_difference": -2.93, "mean_absolute_difference_as_percent_of_the_mean_size": 8.1, "mean_absolute_difference_in_changes_between_members_as_percent_of_their_mean_size": 72.2}, "LDA against r²SCAN+rVV10": {"on_each_member's_sign": {"agree": 3, "disagree": 0}, "on_each_pair's_order": {"agree": 1, "disagree": 0, "too_close_to_tell": 2}, "mean_difference": -0.533, "mean_absolute_difference_as_percent_of_the_mean_size": 2.4, "mean_absolute_difference_in_changes_between_members_as_percent_of_their_mean_size": 88.9}}}, {"quantity": "1000 over the mean static permittivity", "methods_and_checks": ["DFT in VASP at 0 K, in small ordered cells, from structures that the learned potential PET-MAD proposed. Each functional has its own relaxations. A ferroelectric cell's permittivity is that of one frozen domain. So a dopant or strain that makes it more polar can lower it here, and yet raise it at room temperature, by bringing the Curie point nearer. No such permittivity has a check against measurements. Of the checks against measurements that bear on such cells, r²SCAN+rVV10 passed 2 and missed 1, as the members' records say."], "members": [{"member": "−2%", "r²SCAN+rVV10": 42.0, "PBEsol": 38.9, "LDA": 41.3}, {"member": "0%", "r²SCAN+rVV10": 36.3, "PBEsol": 33.1, "LDA": 35.6}, {"member": "+2%", "r²SCAN+rVV10": 31.4, "PBEsol": 28.2, "LDA": 30.9}], "agreement": {"margin": 0.5, "all methods": {"on_each_member's_sign": {"agree": 3, "disagree": 0}, "on_each_pair's_order": {"agree": 3, "disagree": 0}}, "PBEsol against r²SCAN+rVV10": {"on_each_member's_sign": {"agree": 3, "disagree": 0}, "on_each_pair's_order": {"agree": 3, "disagree": 0}, "mean_difference": -3.17, "mean_absolute_difference_as_percent_of_the_mean_size": 8.7, "mean_absolute_difference_in_changes_between_members_as_percent_of_their_mean_size": 0.9}, "LDA against r²SCAN+rVV10": {"on_each_member's_sign": {"agree": 3, "disagree": 0}, "on_each_pair's_order": {"agree": 3, "disagree": 0}, "mean_difference": -0.633, "mean_absolute_difference_as_percent_of_the_mean_size": 1.7, "mean_absolute_difference_in_changes_between_members_as_percent_of_their_mean_size": 1.9}}}, {"quantity": "the permittivity between fields of ±1 MV/cm normal to the film", "methods_and_checks": ["DFT in VASP at 0 K, in small ordered cells, from structures that the learned potential PET-MAD proposed. Each functional has its own relaxations. For such cells it has no check against measurements."], "members": [{"member": "−2%", "r²SCAN+rVV10": 27.9, "PBEsol": 29.8, "LDA": 27.7}, {"member": "0%", "r²SCAN+rVV10": 27.8, "PBEsol": 30.7, "LDA": 28.6}, {"member": "+2%", "r²SCAN+rVV10": 26.7, "PBEsol": 29.2, "LDA": 27.5}], "agreement": {"margin": 0.8, "all methods": {"on_each_member's_sign": {"agree": 3, "disagree": 0}, "on_each_pair's_order": {"agree": 1, "disagree": 0, "too_close_to_tell": 2}}, "PBEsol against r²SCAN+rVV10": {"on_each_member's_sign": {"agree": 3, "disagree": 0}, "on_each_pair's_order": {"agree": 1, "disagree": 0, "too_close_to_tell": 2}, "mean_difference": 2.43, "mean_absolute_difference_as_percent_of_the_mean_size": 8.9, "mean_absolute_difference_in_changes_between_members_as_percent_of_their_mean_size": null}, "LDA against r²SCAN+rVV10": {"on_each_member's_sign": {"agree": 3, "disagree": 0}, "on_each_pair's_order": {"agree": 1, "disagree": 0, "too_close_to_tell": 2}, "mean_difference": 0.467, "mean_absolute_difference_as_percent_of_the_mean_size": 2.2, "mean_absolute_difference_in_changes_between_members_as_percent_of_their_mean_size": null}}}, {"quantity": "the gap, in eV", "methods_and_checks": ["DFT in VASP at 0 K, in small ordered cells, from structures that the learned potential PET-MAD proposed. Each functional has its own relaxations, but for the hybrids and any G₀W₀, which are on the r²SCAN+rVV10 structures. Of the checks against measurements that bear on such cells, HSE06 passed 1 and missed none, as the members' records say."], "members": [{"member": "−2%", "r²SCAN+rVV10": 4.86, "PBEsol": 4.25, "LDA": 4.21, "HSE06": 5.97, "dielectric-dependent hybrid": 6.49}, {"member": "0%", "r²SCAN+rVV10": 4.77, "PBEsol": 4.17, "LDA": 4.12, "HSE06": 5.85, "dielectric-dependent hybrid": 6.38}, {"member": "+2%", "r²SCAN+rVV10": 4.57, "PBEsol": 4.02, "LDA": 3.99, "HSE06": 5.64, "dielectric-dependent hybrid": 6.17}], "agreement": {"margin": 0.02, "all methods": {"on_each_member's_sign": {"agree": 3, "disagree": 0}, "on_each_pair's_order": {"agree": 3, "disagree": 0}}, "PBEsol against r²SCAN+rVV10": {"on_each_member's_sign": {"agree": 3, "disagree": 0}, "on_each_pair's_order": {"agree": 3, "disagree": 0}, "mean_difference": -0.587, "mean_absolute_difference_as_percent_of_the_mean_size": 12.4, "mean_absolute_difference_in_changes_between_members_as_percent_of_their_mean_size": 20.7}, "LDA against r²SCAN+rVV10": {"on_each_member's_sign": {"agree": 3, "disagree": 0}, "on_each_pair's_order": {"agree": 3, "disagree": 0}, "mean_difference": -0.627, "mean_absolute_difference_as_percent_of_the_mean_size": 13.2, "mean_absolute_difference_in_changes_between_members_as_percent_of_their_mean_size": 24.1}, "HSE06 against r²SCAN+rVV10": {"on_each_member's_sign": {"agree": 3, "disagree": 0}, "on_each_pair's_order": {"agree": 3, "disagree": 0}, "mean_difference": 1.09, "mean_absolute_difference_as_percent_of_the_mean_size": 23.0, "mean_absolute_difference_in_changes_between_members_as_percent_of_their_mean_size": 13.8}, "dielectric-dependent hybrid against r²SCAN+rVV10": {"on_each_member's_sign": {"agree": 3, "disagree": 0}, "on_each_pair's_order": {"agree": 3, "disagree": 0}, "mean_difference": 1.61, "mean_absolute_difference_as_percent_of_the_mean_size": 34.1, "mean_absolute_difference_in_changes_between_members_as_percent_of_their_mean_size": 10.3}}}]}